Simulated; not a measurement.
{"material": "amorphous B₀.₈Nb₀.₂O₁.₇ on Si", "family": "amorphous insulators on silicon, germanium and other cubic channels", "design": {"channel": "Si", "host": "B", "guest": "Nb", "share": 0.2, "nitrogen": 0}, "what": "one periodic stack of amorphous B₀.₈Nb₀.₂O₁.₇ and Si(001), with two interfaces", "formula": "Nb10B40O101Si88", "method": "A stack is periodic, with two abrupt interfaces on Si(001), and has no native oxide, interlayer, hydrogen or fixed charge. The insulator has just enough extra anions to take the electrons of the faces' cut bonds. The insulator was melted and quenched between the faces by the learned potential PET-MAD, with every mass set to 25 u, under restraints that keep the channel whole, its back bonds free of anions, the anions apart and the film unpolarised. Then r²SCAN relaxed it for up to about eight steps at one k-point, with the channel's inner planes held, and lined up the two sides by the potentials at their atoms. The insulator's edges are medians over 6 cells of the glass alone, which PET-MAD quenched and r²SCAN relaxed. They are from PBE0 with 1/ε∞ of exact exchange, in one snapshot of PET-MAD's zero-point and 300 K vibrations. The channel's edges are HSE06's at r²SCAN's lattice, with the valence edge raised as spin–orbit coupling raises r²SCAN's. The code is our DFT code, but for the channel's lattice and spin–orbit shift and the glass's ε∞, which are VASP's.", "check_against_measurements": {"summary": "This method failed its check, against internal photoemission from one group on 12 channels and photoemission from seven groups on silicon. Between channels, a change in the insulator's conduction edge over the channel's valence edge was 0.68 eV off (root mean square), where 0.5 was allowed and predicting no change gives 0.70. A change of insulator was 0.69 eV off for electrons, against 0.64, and 0.87 for holes, against 0.92. Without silica, both were about twice as far off as predicting no change. Against internal photoemission, the conduction edges of insulators other than silica lay 0.5 eV too low on silicon, on average, and 0.5 eV too high on germanium. Barriers for holes were 0.7 eV too high on average, and Al₂O₃'s and HfO₂'s on silicon 0.9 to 2.3 eV too high. Nine of the alloy channels weren't compared, SiGe among them. The channel's gap, which the barrier for electrons subtracts, is unchecked, as are the density, the permittivity and the bonds.", "properties": {}}, "caveats": ["The potential feels no long-range field, and it sets where the ions near the interface end up, and so the interface's dipole. Melting eight pairs again in r²SCAN moved their mean barriers by up to 0.7 eV, and the standard errors leave that out.", "A stack has a gap if r²SCAN gives it over 0.3 eV at its one k-point. The others are averaged in, and the mean is unsound if they are the majority.", "By our own rule, a cell is partly crystallised if its cations' strongest Bragg peak is over half a perfect crystal's. Glassy ones have 0.15 to 0.4 of it, and some lie between.", "The hybrid's gaps of these glasses can miss those of real films by about 2 eV either way. Silica's is 9.9 eV against a measured 8.9 (Afanas'ev and Stesmans, 2000)."], "this_stack": {"electron_barrier_ev": 1.045, "hole_barrier_ev": 5.246, "r2scan_gap_at_one_k_point_ev": 0.424}, "mean_of_all_stacks": {"electron_barrier_ev": null, "hole_barrier_ev": null, "percent_with_a_gap": 30.0}, "partly_crystallised": false, "strongest_bragg_peak_of_the_cations": 0.159, "mean_atom_of_the_channel_faces": {"bonds_to_insulator_anions": 2.0, "bonds_to_insulator_cations": 0.0, "bonds_along_the_face": 0.0, "share_with_under_four_bonds": 0.0}, "largest_force_left_ev_angstrom": 0.941, "quench_ps": 13.8, "structure_from_learned_potential": {"lattice_angstrom": [[10.88, 0.0, 0.0], [0.0, 10.88, 0.0], [0.0, 0.0, 33.87]], "sites_fractional": [["Si", 0.0015, 0.962, 0.4082], ["Si", 0.2821, 0.2725, 0.4025], ["Si", 0.0, 0.5227, 0.4028], ["Si", 0.2256, 0.7056, 0.397], ["Si", 0.4965, 0.021, 0.4021], ["Si", 0.7174, 0.2099, 0.4004], ["Si", 0.5014, 0.4643, 0.4028], ["Si", 0.7652, 0.7908, 0.4001], ["Si", 0.1203, 0.3739, 0.3664], ["Si", 0.3729, 0.1312, 0.3584], ["Si", 0.1267, 0.864, 0.3611], ["Si", 0.3859, 0.6105, 0.3626], ["Si", 0.6269, 0.359, 0.3583], ["Si", 0.8837, 0.1124, 0.3674], ["Si", 0.6185, 0.8879, 0.3607], ["Si", 0.8648, 0.6317, 0.3619], ["Si", 0.9987, 0.2466, 0.3247], ["Si", 0.2477, 0.9979, 0.3218], ["Si", 0.9965, 0.7474, 0.3206], ["Si", 0.2481, 0.4948, 0.3226], ["Si", 0.4975, 0.2479, 0.3181], ["Si", 0.7534, 0.0036, 0.3218], ["Si", 0.5003, 0.7491, 0.3225], ["Si", 0.7479, 0.4985, 0.3217], ["Si", 0.125, 0.125, 0.2811], ["Si", 0.375, 0.375, 0.2811], ["Si", 0.125, 0.625, 0.2811], ["Si", 0.375, 0.875, 0.2811], ["Si", 0.625, 0.125, 0.2811], ["Si", 0.875, 0.375, 0.2811], ["Si", 0.625, 0.625, 0.2811], ["Si", 0.875, 0.875, 0.2811], ["Si", 0.0, 0.0, 0.2409], ["Si", 0.25, 0.25, 0.2409], ["Si", 0.0, 0.5, 0.2409], ["Si", 0.25, 0.75, 0.2409], ["Si", 0.5, 0.0, 0.2409], ["Si", 0.75, 0.25, 0.2409], ["Si", 0.5, 0.5, 0.2409], ["Si", 0.75, 0.75, 0.2409], ["Si", 0.125, 0.375, 0.2008], ["Si", 0.375, 0.125, 0.2008], ["Si", 0.125, 0.875, 0.2008], ["Si", 0.375, 0.625, 0.2008], ["Si", 0.625, 0.375, 0.2008], ["Si", 0.875, 0.125, 0.2008], ["Si", 0.625, 0.875, 0.2008], ["Si", 0.875, 0.625, 0.2008], ["Si", 0.0, 0.25, 0.1606], ["Si", 0.25, 0.0, 0.1606], ["Si", 0.0, 0.75, 0.1606], ["Si", 0.25, 0.5, 0.1606], ["Si", 0.5, 0.25, 0.1606], ["Si", 0.75, 0.0, 0.1606], ["Si", 0.5, 0.75, 0.1606], ["Si", 0.75, 0.5, 0.1606], ["Si", 0.125, 0.125, 0.1205], ["Si", 0.375, 0.375, 0.1205], ["Si", 0.125, 0.625, 0.1205], ["Si", 0.375, 0.875, 0.1205], ["Si", 0.625, 0.125, 0.1205], ["Si", 0.875, 0.375, 0.1205], ["Si", 0.625, 0.625, 0.1205], ["Si", 0.875, 0.875, 0.1205], ["Si", 0.9984, 0.0012, 0.0801], ["Si", 0.2521, 0.2486, 0.0782], ["Si", 0.0014, 0.5004, 0.079], ["Si", 0.2534, 0.7479, 0.0852], ["Si", 0.4992, 0.001, 0.0793], ["Si", 0.7529, 0.2463, 0.0795], ["Si", 0.5047, 0.4957, 0.0799], ["Si", 0.7518, 0.7493, 0.0784], ["Si", 0.1267, 0.3735, 0.0379], ["Si", 0.3779, 0.1252, 0.0364], ["Si", 0.1337, 0.8713, 0.0469], ["Si", 0.3763, 0.6303, 0.0457], ["Si", 0.6297, 0.3713, 0.0386], ["Si", 0.8758, 0.12, 0.0371], ["Si", 0.6241, 0.8746, 0.039], ["Si", 0.882, 0.6301, 0.0369], ["Si", 0.9831, 0.2655, 0.9977], ["Si", 0.2674, 0.9671, 0.0033], ["Si", 0.04, 0.7412, 0.0017], ["Si", 0.236, 0.5322, 0.0056], ["Si", 0.5275, 0.2278, 0.9963], ["Si", 0.728, 0.0132, 0.9972], ["Si", 0.4742, 0.7667, 0.0026], ["Si", 0.7794, 0.4764, 0.0005], ["O", 0.617, 0.6086, 0.908], ["B", 0.3567, 0.3633, 0.7318], ["O", 0.5451, 0.8652, 0.7182], ["O", 0.768, 0.9511, 0.6036], ["O", 0.0138, 0.8231, 0.8605], ["O", 0.9501, 0.5273, 0.5944], ["O", 0.6338, 0.8238, 0.9249], ["Nb", 0.1336, 0.335, 0.8871], ["O", 0.0647, 0.5952, 0.5366], ["O", 0.6664, 0.1103, 0.8809], ["Nb", 0.2431, 0.9081, 0.6443], ["B", 0.2755, 0.6958, 0.8485], ["B", 0.9088, 0.8917, 0.8663], ["O", 0.1001, 0.9859, 0.4437], ["B", 0.9419, 0.4982, 0.849], ["O", 0.2383, 0.3658, 0.8466], ["B", 0.7293, 0.0722, 0.5998], ["B", 0.9595, 0.5844, 0.5585], ["B", 0.1917, 0.3222, 0.5684], ["O", 0.6592, 0.2378, 0.6591], ["O", 0.2469, 0.1962, 0.4416], ["O", 0.8805, 0.3715, 0.9893], ["O", 0.683, 0.8991, 0.6656], ["B", 0.8883, 0.4742, 0.675], ["B", 0.6336, 0.7109, 0.4706], ["O", 0.9993, 0.4438, 0.8807], ["O", 0.0925, 0.1946, 0.6957], ["O", 0.4758, 0.0415, 0.8576], ["O", 0.2926, 0.7354, 0.4396], ["O", 0.3576, 0.4012, 0.7709], ["O", 0.3463, 0.8293, 0.7806], ["O", 0.1324, 0.629, 0.9886], ["O", 0.553, 0.5946, 0.6099], ["B", 0.7979, 0.7074, 0.5186], ["O", 0.7569, 0.2927, 0.4383], ["O", 0.6321, 0.3862, 0.9174], ["B", 0.036, 0.5125, 0.6232], ["O", 0.3849, 0.9199, 0.6231], ["O", 0.2169, 0.0382, 0.829], ["O", 0.9194, 0.494, 0.4429], ["B", 0.5363, 0.1353, 0.8755], ["B", 0.6002, 0.8251, 0.6845], ["O", 0.7229, 0.6428, 0.4916], ["O", 0.8774, 0.7554, 0.7329], ["O", 0.1774, 0.9929, 0.9656], ["O", 0.8647, 0.072, 0.4856], ["Nb", 0.7572, 0.4468, 0.4639], ["O", 0.2481, 0.2412, 0.6498], ["O", 0.9998, 0.0123, 0.9268], ["O", 0.6117, 0.1028, 0.6087], ["B", 0.0349, 0.7029, 0.854], ["O", 0.8132, 0.1401, 0.5782], ["O", 0.5919, 0.4969, 0.4405], ["B", 0.3373, 0.2603, 0.6222], ["Nb", 0.3959, 0.9232, 0.7401], ["O", 0.4091, 0.4969, 0.6546], ["B", 0.0678, 0.9451, 0.9519], ["Nb", 0.3455, 0.7348, 0.4905], ["O", 0.0306, 0.214, 0.9557], ["B", 0.9749, 0.1592, 0.6875], ["O", 0.3439, 0.6361, 0.6057], ["O", 0.3349, 0.5038, 0.9708], ["O", 0.8912, 0.4267, 0.8196], ["O", 0.1804, 0.7437, 0.6363], ["B", 0.9129, 0.1967, 0.7559], ["B", 0.1065, 0.6676, 0.7537], ["O", 0.8238, 0.8594, 0.8937], ["O", 0.6368, 0.0367, 0.5254], ["O", 0.5213, 0.7277, 0.4875], ["O", 0.1136, 0.6172, 0.413], ["O", 0.137, 0.0208, 0.6182], ["O", 0.2869, 0.8788, 0.5061], ["O", 0.2137, 0.6175, 0.7656], ["O", 0.8206, 0.3717, 0.6698], ["O", 0.7657, 0.3989, 0.5116], ["B", 0.1719, 0.5316, 0.5316], ["O", 0.0753, 0.1779, 0.8881], ["B", 0.9697, 0.3905, 0.7899], ["O", 0.0863, 0.259, 0.5807], ["O", 0.6108, 0.1143, 0.416], ["O", 0.4173, 0.0488, 0.7741], ["O", 0.8873, 0.991, 0.8422], ["O", 0.8664, 0.1807, 0.91], ["B", 0.7188, 0.8653, 0.6285], ["O", 0.7767, 0.9549, 0.9555], ["O", 0.458, 0.2417, 0.631], ["O", 0.5637, 0.7165, 0.6676], ["B", 0.5739, 0.1959, 0.6328], ["O", 0.5195, 0.6897, 0.9643], ["O", 0.4238, 0.0973, 0.5039], ["O", 0.9389, 0.131, 0.6494], ["O", 0.631, 0.1223, 0.9855], ["O", 0.3735, 0.8704, 0.9884], ["O", 0.9047, 0.9231, 0.7751], ["O", 0.8831, 0.869, 0.4182], ["O", 0.1577, 0.5355, 0.6153], ["B", 0.9494, 0.8193, 0.7595], ["O", 0.3476, 0.6032, 0.8335], ["O", 0.489, 0.2397, 0.8873], ["Nb", 0.2518, 0.49, 0.8027], ["B", 0.7464, 0.8795, 0.9244], ["B", 0.5078, 0.3363, 0.9167], ["B", 0.3304, 0.4348, 0.9375], ["B", 0.767, 0.148, 0.895], ["O", 0.7041, 0.749, 0.6144], ["O", 0.2684, 0.5977, 0.515], ["B", 0.9199, 0.6469, 0.7177], ["O", 0.618, 0.4502, 0.6701], ["O", 0.3149, 0.8094, 0.8577], ["O", 0.1835, 0.4104, 0.5401], ["O", 0.8459, 0.576, 0.6946], ["O", 0.0654, 0.7772, 0.7693], ["Nb", 0.2477, 0.0501, 0.4741], ["O", 0.4625, 0.3809, 0.7115], ["B", 0.9989, 0.1408, 0.9218], ["O", 0.4033, 0.976, 0.4355], ["O", 0.9321, 0.3207, 0.7585], ["O", 0.2529, 0.3119, 0.7177], ["O", 0.6668, 0.7565, 0.4355], ["B", 0.4359, 0.5718, 0.6232], ["Nb", 0.0051, 0.1153, 0.5969], ["B", 0.226, 0.6379, 0.6199], ["O", 0.0359, 0.6061, 0.7267], ["O", 0.0881, 0.4307, 0.7916], ["O", 0.8565, 0.6399, 0.5456], ["O", 0.4186, 0.4328, 0.9102], ["O", 0.178, 0.1097, 0.5149], ["O", 0.2726, 0.9398, 0.6997], ["O", 0.0222, 0.831, 0.9632], ["B", 0.5912, 0.7075, 0.9315], ["O", 0.8015, 0.8312, 0.5163], ["O", 0.9391, 0.6234, 0.8466], ["B", 0.5298, 0.0685, 0.5142], ["O", 0.7322, 0.5327, 0.9591], ["B", 0.4957, 0.4414, 0.6783], ["O", 0.4745, 0.2818, 0.9562], ["B", 0.9044, 0.0139, 0.8028], ["B", 0.1999, 0.2514, 0.6868], ["Nb", 0.3509, 0.959, 0.8272], ["O", 0.9805, 0.9983, 0.5571], ["B", 0.6972, 0.3541, 0.6676], ["O", 0.3856, 0.3757, 0.4158], ["B", 0.6102, 0.6833, 0.6309], ["Nb", 0.8243, 0.0034, 0.5284], ["O", 0.9053, 0.1339, 0.791], ["O", 0.2194, 0.372, 0.9327], ["B", 0.6573, 0.504, 0.9273], ["O", 0.0054, 0.473, 0.6595], ["O", 0.1524, 0.6546, 0.8513], ["O", 0.8986, 0.143, 0.7193], ["O", 0.304, 0.2995, 0.5853]]}, "structure_after_r2scan": {"lattice_angstrom": [[10.88, 0.0, 0.0], [0.0, 10.88, 0.0], [0.0, 0.0, 33.87]], "sites_fractional": [["Si", 1.0, 0.9658, 0.4072], ["Si", 0.281, 0.2718, 0.4041], ["Si", 0.0015, 0.5202, 0.402], ["Si", 0.2217, 0.7044, 0.3951], ["Si", 0.5068, 0.0044, 0.4045], ["Si", 0.7142, 0.2074, 0.4016], ["Si", 0.4992, 0.4629, 0.403], ["Si", 0.7736, 0.7871, 0.3976], ["Si", 0.122, 0.3714, 0.3667], ["Si", 0.3741, 0.1216, 0.3633], ["Si", 0.126, 0.8655, 0.3609], ["Si", 0.3852, 0.6095, 0.3628], ["Si", 0.6239, 0.3552, 0.359], ["Si", 0.8821, 0.1156, 0.3681], ["Si", 0.6241, 0.8835, 0.3598], ["Si", 0.8682, 0.627, 0.3607], ["Si", 0.999, 0.2465, 0.3245], ["Si", 0.2487, 0.9986, 0.3221], ["Si", 0.9967, 0.7479, 0.3201], ["Si", 0.2483, 0.4936, 0.3226], ["Si", 0.493, 0.2421, 0.3195], ["Si", 0.7544, 0.0048, 0.3215], ["Si", 0.5, 0.7479, 0.3222], ["Si", 0.7457, 0.4953, 0.3217], ["Si", 0.125, 0.125, 0.2811], ["Si", 0.375, 0.375, 0.2811], ["Si", 0.125, 0.625, 0.2811], ["Si", 0.375, 0.875, 0.2811], ["Si", 0.625, 0.125, 0.2811], ["Si", 0.875, 0.375, 0.2811], ["Si", 0.625, 0.625, 0.2811], ["Si", 0.875, 0.875, 0.2811], ["Si", 0.0, 0.0, 0.2409], ["Si", 0.25, 0.25, 0.2409], ["Si", 0.0, 0.5, 0.2409], ["Si", 0.25, 0.75, 0.2409], ["Si", 0.5, 0.0, 0.2409], ["Si", 0.75, 0.25, 0.2409], ["Si", 0.5, 0.5, 0.2409], ["Si", 0.75, 0.75, 0.2409], ["Si", 0.125, 0.375, 0.2008], ["Si", 0.375, 0.125, 0.2008], ["Si", 0.125, 0.875, 0.2008], ["Si", 0.375, 0.625, 0.2008], ["Si", 0.625, 0.375, 0.2008], ["Si", 0.875, 0.125, 0.2008], ["Si", 0.625, 0.875, 0.2008], ["Si", 0.875, 0.625, 0.2008], ["Si", 0.0, 0.25, 0.1606], ["Si", 0.25, 0.0, 0.1606], ["Si", 0.0, 0.75, 0.1606], ["Si", 0.25, 0.5, 0.1606], ["Si", 0.5, 0.25, 0.1606], ["Si", 0.75, 0.0, 0.1606], ["Si", 0.5, 0.75, 0.1606], ["Si", 0.75, 0.5, 0.1606], ["Si", 0.125, 0.125, 0.1205], ["Si", 0.375, 0.375, 0.1205], ["Si", 0.125, 0.625, 0.1205], ["Si", 0.375, 0.875, 0.1205], ["Si", 0.625, 0.125, 0.1205], ["Si", 0.875, 0.375, 0.1205], ["Si", 0.625, 0.625, 0.1205], ["Si", 0.875, 0.875, 0.1205], ["Si", 0.9957, 0.0036, 0.0802], ["Si", 0.2486, 0.2521, 0.0789], ["Si", 0.9958, 0.5052, 0.0788], ["Si", 0.2523, 0.7487, 0.0846], ["Si", 0.497, 0.0029, 0.0801], ["Si", 0.7493, 0.2481, 0.0791], ["Si", 0.5024, 0.4971, 0.0798], ["Si", 0.7505, 0.7505, 0.0783], ["Si", 0.1218, 0.3787, 0.039], ["Si", 0.3721, 0.1258, 0.038], ["Si", 0.1289, 0.8729, 0.0471], ["Si", 0.3748, 0.6301, 0.0442], ["Si", 0.6223, 0.3706, 0.0378], ["Si", 0.8715, 0.1213, 0.0364], ["Si", 0.6223, 0.878, 0.0398], ["Si", 0.8751, 0.6328, 0.0345], ["Si", 0.9778, 0.2723, 0.9994], ["Si", 0.2637, 0.9698, 0.0045], ["Si", 0.0359, 0.7483, 0.0008], ["Si", 0.2283, 0.5358, 0.0054], ["Si", 0.516, 0.2254, 0.997], ["Si", 0.7204, 0.0166, 0.9967], ["Si", 0.472, 0.7741, 0.0037], ["Si", 0.7686, 0.4751, 0.999], ["O", 0.5865, 0.5998, 0.9083], ["B", 0.3513, 0.355, 0.7294], ["O", 0.5594, 0.9545, 0.7166], ["O", 0.7295, 0.0027, 0.5899], ["O", 0.9721, 0.8372, 0.8481], ["O", 0.9935, 0.6095, 0.5924], ["O", 0.6514, 0.8065, 0.9165], ["Nb", 0.1068, 0.3705, 0.8773], ["O", 0.1231, 0.6697, 0.5383], ["O", 0.6568, 0.1229, 0.8839], ["Nb", 0.2711, 0.9582, 0.6353], ["B", 0.2404, 0.7223, 0.8371], ["B", 0.8789, 0.9205, 0.8544], ["O", 0.0929, 0.9982, 0.4455], ["B", 0.9125, 0.5115, 0.8301], ["O", 0.2029, 0.3998, 0.8334], ["B", 0.7129, 0.1274, 0.5809], ["B", 0.0104, 0.6482, 0.5542], ["B", 0.209, 0.3766, 0.5624], ["O", 0.6686, 0.2627, 0.6433], ["O", 0.2349, 0.2058, 0.4453], ["O", 0.8752, 0.3756, 0.9875], ["O", 0.6651, 0.978, 0.6559], ["B", 0.9005, 0.4911, 0.6597], ["B", 0.6485, 0.7213, 0.47], ["O", 0.961, 0.4537, 0.8627], ["O", 0.0971, 0.1891, 0.6846], ["O", 0.4828, 0.0362, 0.8525], ["O", 0.2818, 0.7505, 0.4371], ["O", 0.3382, 0.4347, 0.7606], ["O", 0.343, 0.8781, 0.7703], ["O", 0.131, 0.6381, 0.9875], ["O", 0.5917, 0.6162, 0.6318], ["B", 0.8187, 0.7219, 0.5133], ["O", 0.7513, 0.2905, 0.44], ["O", 0.5887, 0.3806, 0.9178], ["B", 0.0695, 0.5606, 0.6202], ["O", 0.4161, 0.9543, 0.6162], ["O", 0.22, 0.0828, 0.8287], ["O", 0.9198, 0.491, 0.4417], ["B", 0.5282, 0.1302, 0.8757], ["B", 0.6091, 0.9043, 0.6832], ["O", 0.7387, 0.6526, 0.4901], ["O", 0.8548, 0.7757, 0.715], ["O", 0.1779, 0.9989, 0.9658], ["O", 0.8719, 0.0772, 0.4778], ["Nb", 0.7557, 0.4495, 0.4625], ["O", 0.2436, 0.2843, 0.644], ["O", 0.0064, 0.028, 0.9254], ["O", 0.5973, 0.1758, 0.5862], ["B", 0.998, 0.7205, 0.8389], ["O", 0.8053, 0.1743, 0.5588], ["O", 0.5905, 0.501, 0.4401], ["B", 0.3386, 0.3002, 0.6183], ["Nb", 0.3988, 0.9893, 0.735], ["O", 0.4423, 0.5042, 0.6705], ["B", 0.0676, 0.9557, 0.9516], ["Nb", 0.3737, 0.7981, 0.4788], ["O", 0.0338, 0.2232, 0.958], ["B", 0.9812, 0.1691, 0.6696], ["O", 0.3865, 0.6725, 0.6301], ["O", 0.3148, 0.4892, 0.9688], ["O", 0.8709, 0.4411, 0.799], ["O", 0.2089, 0.7939, 0.6346], ["B", 0.9047, 0.2058, 0.7367], ["B", 0.0857, 0.706, 0.7409], ["O", 0.8085, 0.9181, 0.8868], ["O", 0.6233, 0.0553, 0.511], ["O", 0.5428, 0.7527, 0.4884], ["O", 0.1131, 0.6162, 0.4131], ["O", 0.1721, 0.0597, 0.6018], ["O", 0.2784, 0.9138, 0.5044], ["O", 0.1901, 0.6594, 0.7561], ["O", 0.8346, 0.3871, 0.6564], ["O", 0.7595, 0.4127, 0.5112], ["B", 0.2215, 0.5968, 0.5282], ["O", 0.0638, 0.2124, 0.8892], ["B", 0.9542, 0.4071, 0.7706], ["O", 0.1048, 0.3076, 0.5698], ["O", 0.6123, 0.1068, 0.4184], ["O", 0.4038, 0.1038, 0.7727], ["O", 0.864, 0.0147, 0.8272], ["O", 0.8567, 0.1902, 0.914], ["B", 0.6949, 0.928, 0.6199], ["O", 0.7636, 0.9565, 0.9541], ["O", 0.4538, 0.2679, 0.6306], ["O", 0.5931, 0.7817, 0.6759], ["B", 0.5701, 0.2375, 0.6197], ["O", 0.5225, 0.7078, 0.964], ["O", 0.4027, 0.1203, 0.5003], ["O", 0.9611, 0.1519, 0.63], ["O", 0.6225, 0.1241, 0.9839], ["O", 0.3701, 0.8748, 0.9887], ["O", 0.8501, 0.9318, 0.7622], ["O", 0.8868, 0.868, 0.418], ["O", 0.1943, 0.5789, 0.6212], ["B", 0.9115, 0.8396, 0.7451], ["O", 0.3171, 0.6306, 0.8239], ["O", 0.4606, 0.2189, 0.8897], ["Nb", 0.2245, 0.5212, 0.7905], ["B", 0.7419, 0.8913, 0.9201], ["B", 0.4689, 0.3197, 0.9186], ["B", 0.2864, 0.4471, 0.9327], ["B", 0.7561, 0.1585, 0.9], ["O", 0.6926, 0.8035, 0.6135], ["O", 0.318, 0.6543, 0.5102], ["B", 0.9128, 0.6756, 0.6989], ["O", 0.6436, 0.4313, 0.6871], ["O", 0.2755, 0.8367, 0.8461], ["O", 0.2143, 0.4731, 0.5366], ["O", 0.8507, 0.5986, 0.6745], ["O", 0.0282, 0.8068, 0.7575], ["Nb", 0.2171, 0.0704, 0.4801], ["O", 0.4676, 0.3409, 0.715], ["B", 0.0009, 0.157, 0.9238], ["O", 0.4353, 0.9403, 0.4426], ["O", 0.9251, 0.3298, 0.74], ["O", 0.2519, 0.2952, 0.7153], ["O", 0.6746, 0.7543, 0.4329], ["B", 0.4736, 0.5942, 0.6443], ["Nb", 0.0392, 0.1394, 0.5769], ["B", 0.262, 0.68, 0.6288], ["O", 0.0323, 0.65, 0.7089], ["O", 0.0688, 0.4578, 0.772], ["O", 0.9085, 0.6627, 0.5322], ["O", 0.3637, 0.3975, 0.9069], ["O", 0.1365, 0.1274, 0.5226], ["O", 0.2928, 0.0069, 0.6896], ["O", 0.0179, 0.8422, 0.9624], ["B", 0.5889, 0.7063, 0.93], ["O", 0.8002, 0.8452, 0.5142], ["O", 0.9084, 0.6371, 0.8284], ["B", 0.5132, 0.0892, 0.5046], ["O", 0.711, 0.519, 0.9569], ["B", 0.5193, 0.4246, 0.6905], ["O", 0.4459, 0.2698, 0.9581], ["B", 0.8728, 0.0284, 0.7873], ["B", 0.2007, 0.2571, 0.6805], ["Nb", 0.3414, 0.9875, 0.8223], ["O", 0.9645, 0.0045, 0.5535], ["B", 0.7138, 0.3618, 0.6629], ["O", 0.3856, 0.3729, 0.4178], ["B", 0.6301, 0.7325, 0.6401], ["Nb", 0.8125, 0.0206, 0.5203], ["O", 0.8936, 0.1426, 0.7718], ["O", 0.1616, 0.4545, 0.921], ["B", 0.6249, 0.4949, 0.9276], ["O", 0.0204, 0.4857, 0.6479], ["O", 0.1181, 0.6764, 0.8373], ["O", 0.8939, 0.1553, 0.6992], ["O", 0.3177, 0.3479, 0.582]]}, "definitions": "The barrier for holes is the channel's valence edge less the insulator's, and that for electrons is the insulator's conduction edge less the channel's. By our own rule, the glass's valence edge passes over one filled level for every 20 anions, which in oxides usually puts it 0.2 to 0.7 eV under the highest, and with nitrogen can put it further. Its conduction edge passes over up to as many empty levels that are spread over fewer than ten atoms.", "notes_on_the_results": {"why_null": "Most of this design's stacks have no gap, so charge can cross their interfaces and pin the line-up. The mean barriers are left null, as are those of each stack with no gap."}, "run_times": ["r²SCAN and HSE06 on the channel's crystal in our DFT code (8 atoms): 26 s on 16 vCPUs (Intel Xeon).", "melt, quench and vibrations of the glass with PET-MAD, 6 runs (119 atoms): 2,079 to 3,097 s each on 4 vCPUs (AMD EPYC, Intel Xeon).", "r²SCAN relaxation of the glass in our DFT code, 6 runs (119 atoms): 499 to 1,182 s each on 16 vCPUs (AMD EPYC, Intel Xeon).", "levels of the glass in our DFT code, once with HSE06 and twice with dielectric-dependent PBE0, 6 runs (119 atoms): 272 to 757 s each on 16 vCPUs (AMD EPYC, Intel Xeon).", "melt and quench of the insulator on the channel with PET-MAD, 10 runs (239 atoms): 668 to 5,794 s each on 16 vCPUs (AMD EPYC, Intel Xeon).", "r²SCAN relaxation of the stack in our DFT code, 10 runs (239 atoms): 198 to 500 s each on 16 vCPUs (AMD EPYC, Intel Xeon)."]}